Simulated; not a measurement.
{"material": "amorphous Fe₇₆P₁₅B₉", "nominal_atomic_percent": {"B": 9.0, "Fe": 76.0, "P": 15.0}, "how_its_cells_were_made": "The learned potential PET-OMat-S 1.0 cooled 4 melts of about 100 atoms (starting temperature 2400 to 2600 K) at 66 to 70 K/ps, with its pressure corrected to DFT's, to 45% of their starting temperature, and then to 300 K in a few ps. VASP, in r²SCAN at one k-point, with collinear spin from a ferromagnetic start, then relaxed each glass's atoms and volume at 0 K. So fast a quench leaves more disorder than a real glass has, and the composition may really crystallise or unmix.", "cell": "Number 2 of 4. One cell's values scatter about the glass's.", "atoms_in_the_cell": {"B": 9, "Fe": 76, "P": 15}, "structure": {"method": "A learned potential's quench, relaxed in r²SCAN by VASP.", "cubic_cell_side_angstrom": 10.388, "positions_angstrom": {"B": [[3.81, 8.77, 8.91], [0.14, 0.46, 8.11], [0.98, 10.04, 1.03], [4.14, 7.54, 1.05], [1.18, 3.36, 8.71], [1.19, 5.82, 1.13], [6.42, 7.61, 7.21], [2.64, 8.81, 5.92], [4.06, 1.09, 0.33]], "Fe": [[7.28, 5.65, 6.06], [4.52, 6.85, 9.55], [4.55, 2.87, 1.49], [6.48, 3.77, 0.17], [1.79, 3.82, 1.61], [8.52, 0.25, 8.97], [2.8, 2.6, 9.86], [2.82, 9.08, 2.01], [9.34, 9.57, 4.96], [4.79, 1.87, 4.49], [9.81, 9.05, 7.36], [3.54, 0.3, 6.2], [4.29, 0.43, 8.64], [2.04, 9.32, 7.84], [2.08, 5.29, 9.67], [9.23, 0.14, 1.13], [1.03, 3.78, 3.91], [7.67, 6.07, 3.51], [4.43, 7.24, 3.04], [4.57, 0.58, 2.38], [6.48, 10.28, 4.63], [5.58, 5.43, 1.78], [2.32, 7.8, 10.16], [8.81, 3.45, 4.4], [6.11, 9.02, 8.86], [1.88, 1.56, 7.86], [0.36, 10.21, 2.96], [0.46, 1.54, 10.13], [0.04, 4.07, 10.37], [6.44, 7.64, 1.08], [10.0, 5.56, 5.07], [7.91, 5.63, 0.65], [6.28, 3.85, 3.89], [1.74, 8.51, 4.04], [7.29, 3.19, 6.86], [6.83, 6.57, 8.91], [9.91, 5.23, 2.38], [1.66, 6.14, 3.39], [4.97, 6.23, 6.91], [6.25, 7.9, 5.05], [8.96, 1.11, 6.41], [8.56, 0.97, 3.63], [4.18, 9.29, 4.42], [2.95, 4.11, 7.73], [9.64, 2.57, 8.31], [9.86, 7.57, 3.66], [0.55, 3.13, 6.32], [4.63, 8.71, 6.93], [10.11, 6.46, 10.18], [5.16, 2.9, 8.84], [4.69, 9.39, 0.42], [8.34, 4.64, 8.89], [0.2, 9.32, 9.69], [4.85, 4.07, 5.99], [0.89, 7.48, 6.03], [1.0, 0.08, 5.96], [9.0, 6.67, 7.55], [8.53, 2.57, 0.33], [0.68, 7.92, 1.62], [2.12, 5.14, 5.74], [8.51, 8.12, 9.58], [6.75, 1.89, 2.36], [6.16, 0.86, 7.11], [6.12, 1.13, 0.04], [2.24, 1.26, 1.55], [3.44, 7.03, 5.18], [3.71, 4.6, 3.66], [2.44, 0.51, 3.99], [2.83, 6.93, 7.67], [10.03, 2.49, 2.24], [7.5, 9.29, 6.85], [3.2, 5.85, 1.44], [0.54, 5.16, 7.82], [2.64, 2.63, 5.44], [2.45, 10.31, 9.98], [8.02, 9.15, 2.72]], "P": [[7.87, 3.96, 2.19], [6.09, 4.67, 8.0], [4.06, 2.17, 7.12], [7.35, 2.17, 8.76], [7.23, 9.67, 0.41], [0.71, 7.41, 8.42], [0.18, 1.65, 4.52], [7.03, 2.01, 5.05], [5.44, 5.84, 4.52], [8.57, 7.52, 5.49], [9.09, 4.32, 6.72], [5.72, 9.09, 2.77], [4.2, 4.49, 10.21], [8.84, 7.31, 1.65], [2.98, 2.55, 3.16]]}}, "density": {"method": "The volume that VASP's r²SCAN gave after the learned potential's quench.", "known_error": "Against 31 measured amorphous metals it was 3% high on average, and its root-mean-square error in a change was 9%.", "g_per_cm3": 7.12}}